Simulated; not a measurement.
{"formula": "HoPSe4", "space_group": "P-1", "property": "Bader charges", "method": {"name": "r²SCAN+rVV10, with Bader's analysis of the density", "program": "our DFT code", "known_error": "In our tests on ten compounds of lanthanides with 4f in the core, our DFT code's charge on the lanthanide was 0.03 to 0.08 e higher than VASP's, and no other element's differed by more."}, "notes": ["Sites are numbered by element in the order of the structure's list, and are given only where an element's atoms differ by 0.05 e or more.", "A Bader charge is not an oxidation state: in a salt it's usually smaller, and in an alloy it also counts how the atoms share the space.", "Our own script averages the atoms' charges, and gives any maximum of the density on a bond between two like atoms of a non-metal or metalloid to those atoms.", "The remaining notes are on the crystal's structure and ground state.", "Ho is calculated as trivalent, with its 4f electrons held in the core, so their moment and levels are left out. Its PAW file is pslibrary's, regenerated with an added f projector that was set by agreement with VASP.", "The gap in r²SCAN+rVV10 is typically 20 to 30% too narrow, by our tests."], "structure": {"cell": {"a": 6.638, "b": 6.844, "c": 7.12, "alpha": 85.53, "beta": 87.93, "gamma": 83}, "sites": [["Ho", "2i", 0.2066, 0.2051, 0.0642], ["P", "2i", 0.3057, 0.7633, 0.7982], ["Se", "2i", 0.0837, 0.0295, 0.736], ["Se", "2i", 0.1119, 0.5263, 0.7617], ["Se", "2i", 0.3882, 0.7705, 0.0982], ["Se", "2i", 0.4263, 0.2578, 0.3846]], "relaxed_in": "r²SCAN+rVV10", "starting_structure": "a calculated one from the Open Quantum Materials Database"}, "values": {"mean_charges_e": {"Ho": 1.89, "P": 0.51, "Se": -0.6}, "charges_of_unlike_sites_e": {"Se1": -0.63, "Se2": -0.64, "Se3": -0.63, "Se4": -0.49}, "mean_basin_volumes_Å3": {"Ho": 16.2, "P": 14.5, "Se": 32.3}}, "ground_state": {"method": "r²SCAN+rVV10", "program": "our DFT code", "energy_above_hull_meV_per_atom": 0, "magnetic_order_without_4f_moments": "none"}, "run_times": {"this_property": ["Our DFT code, r²SCAN+rVV10 single point with Bader charges (12 atoms, 140 k-points): 37 s on 16 vCPUs (Intel Xeon)."]}}